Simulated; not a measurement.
{"formula": "Gd(NO3)(OH)2", "space_group": "P2_1", "property": "one free layer's structure and bands, and the energy to peel it off the crystal", "method": {"name": "r²SCAN+rVV10, with HSE06 for the gap that is marked so", "program": "dft", "known_error": "Layers with moments or a Hubbard U are all but untested against measurement, and in our tests of r²SCAN+rVV10 on others its exfoliation energies lay within the wide scatter of measurements for three crystals and 35% under the one measurement for a fourth, the gaps of 11 monolayers were on average a fifth narrower than tunnelling spectra give on a substrate (which itself narrows them), and the ionisation energies of three dichalcogenides were within 0.15 eV of the usual values on a substrate, so that with the narrow gaps their affinities came out 0.4 to 0.6 eV too large, while wide-gap BN's ionisation energy was 1.5 eV too small. Those tests were all without HSE06."}, "notes": ["The layers touch through hydrogen atoms and may be held by hydrogen bonds, which hold none of the crystals in our tests.", "The gap is called direct or indirect in the zone of the layer's magnetic cell.", "Here k is in the reciprocal vectors of the layer's cell.", "The layer's values leave out spin–orbit coupling.", "The free layer keeps the order of spins that it has within the crystal, and no other was tried.", "The shortest contact between the crystal's layers is H–O.", "The layer was relaxed with about 14 Å of vacuum between its images, keeping its symmetry, and wasn't tested for distortions or unstable vibrations. Its cell is converged to about 0.3% by its stress, with any steps made between relaxations in fixed cells.", "The space group and the ground state are the bulk crystal's, as are the sizes of the errors in the later notes, though their warnings about the method hold for the layer too.", "The remaining notes are on the crystal's structure and ground state.", "The gap in r²SCAN+rVV10 is typically 20 to 30% too narrow, by our tests.", "r²SCAN+rVV10 can choose the wrong magnetic order, or give one to a crystal that really has none."], "caution": "Some of these results are doubtful; see the notes after them.", "values": {"exfoliation_energy_meV_per_Å2": 50.6, "exfoliation_energy_meV_per_atom": 65, "exfoliation_energy_without_relaxing_the_layer_meV_per_Å2": 61.8, "layer_band_gap_eV": 4.39, "layer_gap_is_direct": null, "layer_least_direct_gap_eV": 4.39, "layer_least_direct_gap_at": "a point near k = (0.49, −0.22)", "layer_band_gap_hse06_eV": 5.92, "layer_ionisation_energy_eV": 8.58, "layer_electron_affinity_eV": 4.19, "layer_magnetic_order": "antiferromagnetic", "layer_thickness_between_outermost_nuclei_Å": 8.85, "layer_strain_when_freed_percent": {"least": -2.0, "greatest": 0.7}, "layer_spacing_in_the_crystal_Å": 7.61, "shortest_contact_between_layers_Å": 1.85}, "structure": {"free_layer": {"layer_group_in_its_standard_setting": "p2_111", "cell": {"a": 6.287, "b": 7.272, "gamma": 90.0}, "columns": ["element", "x", "y", "height_Å", "moment_within_its_sphere_μB"], "atoms": [["Gd", 0.2491, 0.2471, -0.746, -6.89], ["Gd", 0.2491, 0.7471, -0.746, 6.89], ["Gd", 0.7509, 0.4971, 0.746, 6.89], ["Gd", 0.7509, 0.9971, 0.746, -6.89], ["N", 0.1883, 0.0684, -3.34, 0.0], ["N", 0.1883, 0.5684, -3.34, 0.0], ["N", 0.8117, 0.3184, 3.34, 0.0], ["N", 0.8117, 0.8184, 3.34, 0.0], ["H", 0.5536, 0.0032, -1.974, 0.0], ["H", 0.5536, 0.5032, -1.974, 0.0], ["H", 0.8058, 0.2525, -1.477, 0.0], ["H", 0.8058, 0.7525, -1.477, 0.0], ["H", 0.1942, 0.0025, 1.477, 0.0], ["H", 0.1942, 0.5025, 1.477, 0.0], ["H", 0.4464, 0.2532, 1.974, 0.0], ["H", 0.4464, 0.7532, 1.974, 0.0], ["O", 0.1416, 0.0132, -4.424, 0.0], ["O", 0.1416, 0.5132, -4.424, 0.0], ["O", 0.329, 0.1906, -3.122, 0.0], ["O", 0.329, 0.6906, -3.122, 0.0], ["O", 0.0931, 0.0071, -2.258, 0.0], ["O", 0.0931, 0.5071, -2.258, 0.0], ["O", 0.5049, 0.4902, -1.065, 0.0], ["O", 0.5049, 0.9902, -1.065, 0.0], ["O", 0.868, 0.2503, -0.598, 0.0], ["O", 0.868, 0.7503, -0.598, 0.0], ["O", 0.132, 0.0003, 0.598, 0.0], ["O", 0.132, 0.5003, 0.598, 0.0], ["O", 0.4951, 0.2402, 1.065, 0.0], ["O", 0.4951, 0.7402, 1.065, 0.0], ["O", 0.9069, 0.2571, 2.258, 0.0], ["O", 0.9069, 0.7571, 2.258, 0.0], ["O", 0.671, 0.4406, 3.122, 0.0], ["O", 0.671, 0.9406, 3.122, 0.0], ["O", 0.8584, 0.2632, 4.424, 0.0], ["O", 0.8584, 0.7632, 4.424, 0.0]], "relaxed_in": "r²SCAN+rVV10"}, "bulk_crystal": {"cell": {"a": 6.245, "b": 3.71, "c": 7.663, "beta": 97}, "sites": [["Gd", "2a", 0.2362, 0, 0.4059], ["N", "2a", 0.28, 0.3772, 0.0686], ["H", "2a", 0.0999, 0.9968, 0.7613], ["H", "2a", 0.3337, 0.4795, 0.6909], ["O", "2a", 0.0229, 0.0049, 0.6437], ["O", "2a", 0.1546, 0.115, 0.0773], ["O", "2a", 0.3138, 0.5116, 0.9296], ["O", "2a", 0.3742, 0.4974, 0.2146], ["O", "2a", 0.3766, 0.4942, 0.574]], "relaxed_in": "r²SCAN+rVV10", "starting_structure": "a measured one from the Crystallography Open Database"}}, "ground_state": {"method": "r²SCAN+rVV10", "program": "dft", "energy_above_hull_meV_per_atom": 0, "magnetic_order": "antiferromagnetic"}, "notes_on_the_results": {"notes": ["The layer's gap comes out indirect, with its valence top at a point near k = (0.49, −0.19) and its conduction bottom at a point near k = (0.42, −0.28), but by under 0.1 eV, too little for the method to settle.", "In HSE06, by the DFT code, at the same positions and without spin–orbit coupling, the layer's gap is 5.92 eV. The nitrate ion also absorbs light near 4.1 eV, by an excitation within the ion, which a band gap leaves out (in water at 303 nm: Holliman et al., 2017, Sci. Rep. 7, 11105). The crystal's gap in HSE06 is 5.57 eV.", "The cell given is the layer's magnetic one, with 2 times the area of its chemical cell."]}, "run_times": {"this_property": ["r²SCAN+rVV10 single point, 12 runs (36 atoms, spin-polarised): from 27 s (16 k-points, cell with vacuum) to 47 s (48 k-points) on 16 vCPUs (AMD EPYC), summing to 7.1 min.", "r²SCAN+rVV10 relaxation in a fixed cell, 6 runs (36 atoms, spin-polarised): from 39 s (12 k-points, cell with vacuum, 5 steps) to 58 s (48 k-points, 9 steps) on 16 vCPUs, summing to 4.8 min.", "r²SCAN+rVV10 single point with band energies, 2 runs (36 atoms, 16 k-points, spin-polarised, cell with vacuum): 77 s (bands at 31 k-points) and 85 s (bands at 49 k-points) on 16 vCPUs (AMD EPYC).", "HSE06 single point with band energies (36 atoms, 9 k-points, bands at 3 k-points, spin-polarised, cell with vacuum): 1.7 min on 32 vCPUs (AMD EPYC).", "HSE06 single point with band energies (36 atoms, 16 k-points, bands at 6 k-points, spin-polarised): 2.0 min on 16 vCPUs (AMD EPYC).", "Together these used 5.3 vCPU-hours."]}}